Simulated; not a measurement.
{"layers_of": "C", "formula": "C", "series": "Only the coverage changes.", "face": "C54-TiSi₂(111)", "about": "Part of a network of reactions for the thermal atomic layer deposition of TiSi2 on itself. The slab was cut from the crystal at rev-vdW-DF2's lattice (a = 4.805, b = 8.267, c = 8.541 Å), and is 6.9 Å thick, with its lowest 42% of atoms held and Si outermost. In rev-vdW-DF2 it had the lowest surface energy of 26 endings of 9 low-index faces that aren't polar, each in its smallest cell, at chemical potentials midway between those of the film's equilibria with its two neighbouring solids. In rev-vdW-DF2's tests of this slab with Cl, CO and an adatom, a finer k-mesh than the energies' moved an energy of adsorption by up to 0.01 eV (1.1%), a wider cell (where the site was the same) by 0.006 eV (0.5%), and more held layers by 0.04 eV (3.5%), where the percentages are of those energies' mean size. The film is taken to be this form of the crystal, though it may grow in another, or be amorphous.", "method": "Plane-wave PAW DFT in our DFT code. rev-vdW-DF2 made the structures and vibrations, from starts that learned potentials proposed, and r²SCAN+rVV10, optB88-vdW and RPBE are single points on those structures. optB88-vdW is close kin to rev-vdW-DF2, so their agreement shows little. RPBE has no dispersion, so it binds large fragments too weakly, to the slab and to each other. A star marks what is adsorbed. Energies are electronic, with no zero-point energy unless they say so. PET-MAD ran with D3 dispersion. The slab is Ti24Si48, with its lowest 30 atoms held, in a cell of 1.36 nm² by 20 Å, with a dipole correction. Its k-mesh is 2×2 shifted for structures and 3×3 for energies, which are extrapolated from a Gaussian smearing of 0.2 eV. Each energy had a search for lower electronic states. rev-vdW-DF2's also tested for a magnet, and the other methods have spin only where it found one. Each layer is the lowest that was found with every copy whole and touching the slab, and with no atom of the slab over about 1.8 Å from its site. It has to repeat with the cell, so an order that doesn't fit is missed. Copies may not come within bonding distance, of about 1.25 single bonds, except by metal, Si or B atoms, or as bare P. Nothing here tests a layer against breaking up, or against a compound of the film.", "known_errors": ["Against 9 binding energies of H, O and small molecules on Ru, Rh and Ir, derived from measurements, the mean absolute error was 0.33 eV (29% of the mean size) in rev-vdW-DF2, 0.49 (43%) in r²SCAN+rVV10, 0.33 (29%) in optB88-vdW and 0.29 (25%) in RPBE. In rev-vdW-DF2, all of them were too strong. RPBE's error is mostly that of NH₃ and two alkanes, which it binds too weakly or not at all. In rev-vdW-DF2, 7 differences between them of over 0.2 eV (0.61 on average) were 25% off, and 100% had the right sign. So rev-vdW-DF2 missed our pass mark (0.2 eV and 25%, with differences under 50% off and 85% right in sign). Trends between faces are barely tested. No measured case had a halogen, a precursor or a large ligand, or was on Mo or a compound.", "Against the 7 densest layers seen in vacuum on Ru and Rh, the mean absolute error was 0.10 of a layer (17% of the mean size) in rev-vdW-DF2, 0.14 (23%) in r²SCAN+rVV10, 0.10 (17%) in optB88-vdW and 0.08 (14%) in RPBE. Ours end where one more molecule binds by under 30 kT, partly at assumed temperatures, and Cl's and Br's were 56% and 31% too dense in rev-vdW-DF2, though slow sticking may limit the measured ones. Against 2 measured falls of binding with coverage on Ru, the mean absolute error was 0.18 eV (41% of the mean size) in rev-vdW-DF2, 0.15 (34%) in r²SCAN+rVV10, 0.18 (40%) in optB88-vdW and 0.07 (16%) in RPBE. So rev-vdW-DF2 met our pass mark (20% in the layers, and 0.2 eV and 50% in the falls). No measured case was of a large ligand, or on Mo or a compound.", "For 42 random fragments and faces, a search twice as long from another seed differed by 0.010 eV a copy on average over 216 counts (4% of their mean change with coverage), and 0.24 at worst, where no atom of the slab had moved by over 0.8 Å. Where one had, it was 0.037 eV a copy on average over 69 counts (11% of their mean change with coverage), and 0.23 at worst.", "In 54 random cases with no spin in the narrower cells, VASP's r²SCAN+rVV10 gave the changes in a copy's mean energy with coverage within 0.011 eV of this program's on average (2.4% of their mean size), and 0.05 eV at worst."], "search": "At each count the learned potential PET-MAD began 64 to 112 relaxations, of ordered and random arrangements and of changes to the lowest. Another learned potential also ranked the lowest, with short anneals. DFT relaxed up to 4 of each count, and a lower one may exist.", "reaction": "CH4(g) → C* + 2 H2(g)", "how_to_read": "A further copy's energy is the mean for those added since the row before. Structures have z from the clean slab's highest atom. Only the last listed copy vibrates, with everything else still, and it needn't be a typical one.", "clean_face_in_rev-vdW-DF2": {"sides_Å": [[11.89, 0.0], [-3.26, 11.46]], "repeats_of_its_smallest_cell": 6, "work_function_eV": 4.68, "highest_atoms_Å": "Si 5.89 2.70 -2.36; Si -0.05 2.70 -2.36; Si 8.77 6.52 -2.36; Si 2.82 6.52 -2.36; Si 5.70 10.34 -2.36; Si -0.24 10.34 -2.36; Ti 1.99 1.18 -1.77; Ti 7.94 1.18 -1.77; Ti 4.87 5.00 -1.77; Ti -1.08 5.00 -1.77; Ti 1.80 8.82 -1.77; Ti 7.74 8.82 -1.77; Ti 4.92 0.45 -1.00; Ti 10.87 0.45 -1.00; Ti 7.80 4.27 -1.00; Ti 1.86 4.27 -1.00; Ti 4.73 8.09 -1.00; Ti -1.21 8.09 -1.00; Si 3.81 2.75 -0.64; Si 9.75 2.75 -0.64; Si 6.68 6.57 -0.64; Si 0.74 6.57 -0.64; Si 3.61 10.39 -0.64; Si -2.33 10.39 -0.64; Si 6.14 2.61 0.00; Si 0.20 2.61 0.00; Si 9.02 6.43 0.00; Si 3.07 6.43 0.00; Si 5.95 10.25 0.00; Si 0.01 10.25 0.00"}, "layers": [{"copies": 1, "per_nm²": 0.7, "each_further_copy_eV": {"rev-vdW-DF2": 1.65, "r²SCAN+rVV10": 1.87, "optB88-vdW": 1.6, "RPBE": 2.05, "range": "0.45 eV, 25% of their mean size (0.27 eV without RPBE)", "signs": "agree"}, "in_rev-vdW-DF2": {"copies_by_their_bonds": {"C to 2 Si and 2 Ti": 1}, "bonds_to_the_slab_Å": {"C–Si": "1.80 to 1.81", "C–Ti": "2.08 to 2.17"}, "mean_bader_charge_e": -2.24, "work_function_eV": 4.7, "largest_move_of_a_slab_atom_Å": 0.46, "the_last_copy's_wavenumbers_cm-1": "363 443 870", "structure_Å": "C 3.66 4.40 -0.01"}}, {"copies": 3, "per_nm²": 2.2, "each_further_copy_eV": {"rev-vdW-DF2": 1.54, "r²SCAN+rVV10": 1.75, "optB88-vdW": 1.49, "RPBE": 1.95, "range": "0.46 eV, 27% of their mean size (0.26 eV without RPBE)", "signs": "agree"}, "mean_of_all_copies_eV": {"rev-vdW-DF2": 1.58, "r²SCAN+rVV10": 1.79, "optB88-vdW": 1.53, "RPBE": 1.98}, "in_rev-vdW-DF2": {"copies_by_their_bonds": {"C to 2 Si and 2 Ti": 3}, "bonds_to_the_slab_Å": {"C–Si": "1.79 to 1.81", "C–Ti": "2.09 to 2.18"}, "to_the_nearest_other_copy_Å": "4.74 to 4.87", "mean_bader_charge_e": -2.25, "work_function_eV": 4.76, "largest_move_of_a_slab_atom_Å": 0.62, "the_last_copy's_wavenumbers_cm-1": "359 432 900", "structure_Å": "C 0.65 8.21 -0.04; C 6.77 0.53 -0.01; C 3.76 4.36 -0.04"}}, {"copies": 6, "per_nm²": 4.4, "each_further_copy_eV": {"rev-vdW-DF2": 1.49, "r²SCAN+rVV10": 1.69, "optB88-vdW": 1.42, "RPBE": 1.9, "range": "0.48 eV, 30% of their mean size (0.27 eV without RPBE)", "signs": "agree"}, "mean_of_all_copies_eV": {"rev-vdW-DF2": 1.53, "r²SCAN+rVV10": 1.74, "optB88-vdW": 1.47, "RPBE": 1.94}, "in_rev-vdW-DF2": {"copies_by_their_bonds": {"C to 2 Si and 2 Ti": 6}, "bonds_to_the_slab_Å": {"C–Si": "1.79 to 1.80", "C–Ti": "2.09 to 2.17"}, "to_the_nearest_other_copy_Å": "4.78", "mean_bader_charge_e": -2.24, "work_function_eV": 4.83, "largest_move_of_a_slab_atom_Å": 0.61, "the_last_copy's_wavenumbers_cm-1": "360 431 900", "structure_Å": "C 3.78 4.33 -0.06; C 0.71 8.15 -0.06; C 9.72 4.33 -0.06; C 6.66 8.15 -0.06; C 0.91 0.51 -0.06; C 6.85 0.51 -0.06"}}, {"copies": 7, "per_nm²": 5.1, "mean_of_all_copies_eV": {"rev-vdW-DF2": 1.63, "r²SCAN+rVV10": 1.84, "optB88-vdW": 1.57, "RPBE": 2.04}, "in_rev-vdW-DF2": {"copies_by_their_bonds": {"C to 2 Si and 2 Ti": 6, "C to 1 Si and 3 Ti": 1}, "bonds_to_the_slab_Å": {"C–Si": "1.75 to 1.82", "C–Ti": "1.96 to 2.30"}, "to_the_nearest_other_copy_Å": "2.84 to 4.75", "copies_under_a_slab_atom": 2, "mean_bader_charge_e": -2.18, "work_function_eV": 4.8, "largest_move_of_a_slab_atom_Å": 1.01, "the_last_copy_is_bonded": "C to 2 Si and 2 Ti", "the_last_copy's_wavenumbers_cm-1": "373 448 870", "structure_Å": "C 3.83 4.34 -0.05; C 9.89 4.62 0.15; C 6.76 0.40 0.03; C 9.17 2.02 -0.73; C 0.72 8.17 -0.07; C 0.83 0.52 -0.04; C 6.67 8.14 -0.07"}}, {"copies": 9, "per_nm²": 6.6, "mean_of_all_copies_eV": {"rev-vdW-DF2": 1.74, "r²SCAN+rVV10": 1.95, "optB88-vdW": 1.68, "RPBE": 2.16}, "in_rev-vdW-DF2": {"copies_by_their_bonds": {"C to 2 Si and 2 Ti": 6, "C to 2 Si and 3 Ti": 2, "C to 3 Si and 2 Ti": 1}, "bonds_to_the_slab_Å": {"C–Si": "1.75 to 1.98", "C–Ti": "2.02 to 2.41"}, "to_the_nearest_other_copy_Å": "2.83 to 4.42", "copies_under_a_slab_atom": 6, "mean_bader_charge_e": -2.2, "work_function_eV": 4.76, "largest_move_of_a_slab_atom_Å": 1.52, "the_last_copy_is_bonded": "C to 2 Si and 3 Ti", "the_last_copy's_wavenumbers_cm-1": "307 527 746", "structure_Å": "C 0.96 8.41 0.11; C 6.89 8.45 0.15; C 3.54 4.31 -0.08; C 9.19 4.59 0.10; C -0.64 2.81 -0.74; C 0.90 0.49 -0.10; C 5.91 5.86 -0.43; C 6.80 0.54 -0.03; C 0.02 5.75 -0.33"}}, {"copies": 12, "per_nm²": 8.8, "mean_of_all_copies_eV": {"rev-vdW-DF2": 1.94, "r²SCAN+rVV10": 2.12, "optB88-vdW": 1.88, "RPBE": 2.36}, "in_rev-vdW-DF2": {"copies_by_their_bonds": {"C to 2 Si and 2 Ti": 6, "C to 2 Si and 3 Ti": 2, "C to 3 Si and 2 Ti": 2, "C to 3 Si and 1 Ti": 1, "C to 2 Si and 1 Ti": 1}, "bonds_to_the_slab_Å": {"C–Si": "1.76 to 2.08", "C–Ti": "1.99 to 2.49"}, "to_the_nearest_other_copy_Å": "2.73 to 2.97", "copies_under_a_slab_atom": 10, "mean_bader_charge_e": -2.23, "work_function_eV": 4.62, "largest_move_of_a_slab_atom_Å": 1.23, "the_last_copy_is_bonded": "C to 2 Si and 2 Ti", "the_last_copy's_wavenumbers_cm-1": "377 521 869", "structure_Å": "C 8.73 2.22 -0.36; C 6.63 0.42 -0.11; C 6.48 8.47 0.19; C 5.74 3.15 -0.57; C 8.24 6.11 -0.55; C 3.31 1.28 -0.08; C -0.84 6.64 0.13; C 2.51 7.21 -0.47; C 0.50 9.95 -0.72; C 5.21 6.06 -0.08; C 2.96 4.27 0.57; C 9.21 8.81 0.03"}}, {"copies": 13, "per_nm²": 9.5, "mean_of_all_copies_eV": {"rev-vdW-DF2": 1.95, "r²SCAN+rVV10": 2.11, "optB88-vdW": 1.88, "RPBE": 2.35}, "in_rev-vdW-DF2": {"copies_by_their_bonds": {"C to 2 Si and 2 Ti": 6, "C to 3 Si and 2 Ti": 3, "C to 2 Si and 3 Ti": 2, "C to 2 Si and 1 Ti": 2}, "bonds_to_the_slab_Å": {"C–Si": "1.74 to 2.12", "C–Ti": "1.99 to 2.60"}, "to_the_nearest_other_copy_Å": "2.61 to 3.14", "copies_under_a_slab_atom": 8, "mean_bader_charge_e": -2.24, "work_function_eV": 4.62, "largest_move_of_a_slab_atom_Å": 1.72, "the_last_copy_is_bonded": "C to 2 Si and 2 Ti", "the_last_copy's_wavenumbers_cm-1": "321 515 809", "structure_Å": "C 8.81 2.20 -0.36; C 6.62 0.47 -0.12; C 0.79 0.34 0.03; C 6.50 8.31 0.07; C 5.85 3.28 -0.55; C 8.13 5.59 0.73; C 3.48 1.35 -0.02; C -0.82 6.48 0.08; C 2.45 7.31 -0.42; C 0.23 10.00 -0.69; C 5.10 6.10 0.01; C 2.93 4.26 0.62; C 9.19 8.62 0.09"}}, {"copies": 14, "per_nm²": 10.3, "mean_of_all_copies_eV": {"rev-vdW-DF2": 1.95, "r²SCAN+rVV10": 2.15, "optB88-vdW": 1.88, "RPBE": 2.36}, "in_rev-vdW-DF2": {"copies_by_their_bonds": {"C to 2 Si and 2 Ti": 8, "C to 2 Si and 3 Ti": 2, "C to 3 Si and 2 Ti": 2, "C to 3 Si and 1 Ti": 2}, "bonds_to_the_slab_Å": {"C–Si": "1.77 to 2.11", "C–Ti": "1.98 to 2.57"}, "to_the_nearest_other_copy_Å": "2.76 to 3.01", "copies_under_a_slab_atom": 10, "mean_bader_charge_e": -2.2, "work_function_eV": 4.64, "largest_move_of_a_slab_atom_Å": 1.65, "the_last_copy_is_bonded": "C to 2 Si and 2 Ti", "the_last_copy's_wavenumbers_cm-1": "410 511 805", "structure_Å": "C 8.83 2.21 -0.29; C 11.86 4.05 -0.08; C 6.68 0.46 -0.14; C 0.44 1.11 0.18; C 6.42 8.38 0.18; C 5.75 3.21 -0.58; C 8.27 6.17 -0.42; C 3.50 1.11 0.04; C -0.77 7.01 0.13; C 2.32 6.99 -0.46; C 0.82 9.57 0.00; C 5.04 5.99 0.03; C 2.72 3.92 0.77; C 9.09 9.09 0.07"}}, {"copies": 15, "per_nm²": 11.0, "mean_of_all_copies_eV": {"rev-vdW-DF2": 2.06, "r²SCAN+rVV10": 2.24, "optB88-vdW": 2.0, "RPBE": 2.46}, "in_rev-vdW-DF2": {"copies_by_their_bonds": {"C to 2 Si and 2 Ti": 6, "C to 3 Si and 2 Ti": 5, "C to 2 Si and 1 Ti": 2, "C to 2 Si and 3 Ti": 1, "C to 3 Si and 1 Ti": 1}, "bonds_to_the_slab_Å": {"C–Si": "1.78 to 2.19", "C–Ti": "1.97 to 2.65"}, "to_the_nearest_other_copy_Å": "2.70 to 3.13", "copies_under_a_slab_atom": 6, "mean_bader_charge_e": -2.2, "work_function_eV": 4.91, "largest_move_of_a_slab_atom_Å": 1.38, "the_last_copy_is_bonded": "C to 2 Si and 2 Ti", "the_last_copy's_wavenumbers_cm-1": "280 531 823", "structure_Å": "C 3.49 0.90 0.33; C 11.11 2.74 -0.53; C 5.18 2.85 -0.75; C 0.86 0.16 -0.04; C -0.24 6.30 -0.19; C 2.72 7.17 -0.71; C 5.63 6.24 -0.21; C 6.50 0.36 -0.01; C 9.47 0.42 0.25; C 1.01 9.33 0.21; C 7.99 2.89 -0.21; C 8.26 5.94 0.98; C 7.35 9.01 0.41; C 4.38 9.20 0.72; C 3.19 4.46 0.14"}}, {"copies": 16, "per_nm²": 11.7, "mean_of_all_copies_eV": {"rev-vdW-DF2": 2.08, "r²SCAN+rVV10": 2.25, "optB88-vdW": 2.0, "RPBE": 2.48}, "in_rev-vdW-DF2": {"copies_by_their_bonds": {"C to 2 Si and 2 Ti": 6, "C to 2 Si and 1 Ti": 4, "C to 2 Si and 3 Ti": 2, "C to 3 Si and 1 Ti": 2, "C to 3 Si and 2 Ti": 2}, "bonds_to_the_slab_Å": {"C–Si": "1.75 to 1.96", "C–Ti": "1.99 to 2.55"}, "to_the_nearest_other_copy_Å": "2.85 to 2.93", "copies_under_a_slab_atom": 6, "mean_bader_charge_e": -2.26, "work_function_eV": 4.87, "largest_move_of_a_slab_atom_Å": 1.44, "the_last_copy_is_bonded": "C to 2 Si and 2 Ti", "the_last_copy's_wavenumbers_cm-1": "257 719 814", "structure_Å": "C -0.08 6.15 -0.21; C 7.83 2.86 -0.28; C 2.54 5.96 1.00; C 8.48 5.96 0.99; C 3.36 0.38 0.13; C 7.49 9.03 0.36; C 6.45 0.28 0.07; C 4.96 2.76 -0.56; C -1.36 9.02 0.68; C 4.58 9.02 0.68; C 5.87 6.15 -0.21; C 1.55 9.03 0.36; C 9.30 0.38 0.13; C 0.51 0.28 0.07; C -0.99 2.76 -0.56; C 1.89 2.86 -0.28"}}], "denser_layers": "With 17 copies PET-MAD's relaxations left no such layer: two copies came within bonding distance (32 starts). DFT didn't try that count. So the last row is where the search ended, and a real layer may saturate before or after it.", "unevenness": "In rev-vdW-DF2 these counts lie above patches of a thinner and a denser layer: 3 (0.13 eV a cell), 12 (0.63 eV a cell), 13 (0.29 eV a cell), 15 (0.63 eV a cell). Either the copies gather into islands, or the denser layer rebuilds the face, or the cell or the search missed a lower arrangement.", "lower_structures": ["In rev-vdW-DF2, with 15 in the cell, a start in which one of the slab's atoms left its site ended 1.07 eV a cell lower, so that layer is at best metastable."], "whether_the_methods_agree_on_further_copies": {"margin_eV": 0.05, "on_each_member's_sign": {"agree": 3, "disagree": 0}, "on_each_pair's_order": {"agree": 2, "disagree": 0, "too_close_to_tell": 1}}, "doubts": ["Some of these results are doubtful; see the notes after them."], "notes_on_the_results": {"doubts": ["With 7, 9, 12, 13, 14, 15, 16 in the cell, atoms of the slab move by up to 1.7 Å, which the listed structures don't show. So those energies include a lifting of atoms or a rebuilding of the face, which wasn't searched for itself. They can lie several eV a cell above the lowest, so no further copy's energy is listed between such a row and the next."]}, "run_times": ["a search for a fragment's layers with the learned potential PET-MAD (90 atoms): 2,240 s on 16 vCPUs (AMD EPYC).", "anneals by molecular dynamics, and relaxations with a learned potential, and not DFT, 10 runs (73 to 88 atoms): 98 to 158 s each on one shared H100.", "relaxations with a learned potential, and not DFT, 10 runs (73 to 88 atoms): 1 to 3 s each on one shared H100.", "rev-vdW-DF2 relaxation of a slab in our DFT code, 34 runs (72 to 88 atoms): 25 to 244 s each on 16 vCPUs (AMD EPYC).", "rev-vdW-DF2 single point on a slab in our DFT code, with a search for lower electronic states, 12 runs (72 to 88 atoms): 29 to 284 s each on 16 vCPUs (AMD EPYC).", "r²SCAN+rVV10 single point on a slab in our DFT code, with a search for lower electronic states, 11 runs (72 to 88 atoms): 88 to 153 s each on 16 vCPUs (AMD EPYC).", "optB88-vdW single point on a slab in our DFT code, with a search for lower electronic states, 11 runs (72 to 88 atoms): 30 to 54 s each on 16 vCPUs (AMD EPYC).", "RPBE single point on a slab in our DFT code, with a search for lower electronic states, 11 runs (72 to 88 atoms): 23 to 37 s each on 16 vCPUs (AMD EPYC).", "rev-vdW-DF2 force constants of an adsorbate by finite differences in our DFT code, 10 runs (73 to 88 atoms): 63 to 103 s each on 16 vCPUs (AMD EPYC)."]}